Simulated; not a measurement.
{"series": "The ions of LaCp₃₋ₙBrₙ, in the gas", "what_changes": "the number of Cp ligands that Br replaces, n", "about": "These values are gathered from the members' own records, and the series may have further members that aren't given here. A pair of members is compared in the methods that have both. The methods disagree on it if two put it in opposite orders, each by more than any stated margin, and it's otherwise too close to tell if one is within that margin. Signs are counted likewise. A percentage is null where the mean size is within the margin. Agreement between methods doesn't show that they're right.", "quantities": [{"quantity": "the vertical ionisation energy, in eV", "methods_and_checks": ["Single points in PySCF, in a triple-zeta basis with diffuse functions (quadruple zeta for CCSD(T)), on ωB97X-D3(BJ) structures, with a shared spin–orbit shift and, unless the value is vertical, zero-point energy. A member may never have been made. The check that follows covers only the members that are marked as within it. On 24 measured vertical ionisation energies of transition metals' compounds (d⁰ and d¹⁰ halides and oxides, metallocenes and two carbonyls), ωB97M-V is off by a mean of 0.22 eV (2.3%), which passes the limit of 5% that was set beforehand, as do its trends."], "members": [{"member": "LaCp3", "note": "ωB97M-V lies 0.35 eV outside the other functionals' range for this value, so the main value is unsure. In smaller compounds of transition metals where it did so, CCSD(T) usually lay towards the others.", "ωB97M-V": 7.68, "PBE0-D3(BJ)": 7.24, "r²SCAN-D4": 7.07, "B2GP-PLYP-D3(BJ)": 7.33}, {"member": "LaCp2Br", "ωB97M-V": 8.6, "PBE0-D3(BJ)": 8.17, "r²SCAN-D4": 7.96, "B2GP-PLYP-D3(BJ)": 8.54}, {"member": "LaBr3", "note": "It's within the check.", "ωB97M-V": 10.49, "PBE0-D3(BJ)": 9.96, "r²SCAN-D4": 9.69, "B2GP-PLYP-D3(BJ)": 10.43, "CCSD(T)": 10.52}], "agreement": {"margin": 0.05, "all methods": {"on_each_member's_sign": {"agree": 3, "disagree": 0}, "on_each_pair's_order": {"agree": 3, "disagree": 0}}, "PBE0-D3(BJ) against ωB97M-V": {"on_each_member's_sign": {"agree": 3, "disagree": 0}, "on_each_pair's_order": {"agree": 3, "disagree": 0}, "mean_difference": -0.467, "mean_absolute_difference_as_percent_of_the_mean_size": 5.2, "mean_absolute_difference_in_changes_between_members_as_percent_of_their_mean_size": 3.6}, "r²SCAN-D4 against ωB97M-V": {"on_each_member's_sign": {"agree": 3, "disagree": 0}, "on_each_pair's_order": {"agree": 3, "disagree": 0}, "mean_difference": -0.683, "mean_absolute_difference_as_percent_of_the_mean_size": 7.7, "mean_absolute_difference_in_changes_between_members_as_percent_of_their_mean_size": 6.8}, "B2GP-PLYP-D3(BJ) against ωB97M-V": {"on_each_member's_sign": {"agree": 3, "disagree": 0}, "on_each_pair's_order": {"agree": 3, "disagree": 0}, "mean_difference": -0.157, "mean_absolute_difference_as_percent_of_the_mean_size": 1.8, "mean_absolute_difference_in_changes_between_members_as_percent_of_their_mean_size": 10.3}}}, {"quantity": "the adiabatic ionisation energy, in eV", "methods_and_checks": ["Single points in PySCF, in a triple-zeta basis with diffuse functions (quadruple zeta for CCSD(T)), on ωB97X-D3(BJ) structures, with a shared spin–orbit shift and, unless the value is vertical, zero-point energy. A member may never have been made. Each ion has the lowest form that any start reached. Other isomers weren't searched for, and may lie lower. The check that follows covers only the members that are marked as within it. On 23 measured adiabatic ionisation energies of transition metals' compounds (small oxides, carbonyls, Cp compounds and three monofluorides), ωB97M-V is off by a mean of 0.22 eV (2.9%), which passes the limit of 5% that was set beforehand, as do its trends."], "members": [{"member": "LaCp3", "ωB97M-V": 7.48, "PBE0-D3(BJ)": 7.2, "r²SCAN-D4": 7.06, "B2GP-PLYP-D3(BJ)": 7.4}, {"member": "LaCp2Br", "ωB97M-V": 8.08, "PBE0-D3(BJ)": 7.91, "r²SCAN-D4": 7.79, "B2GP-PLYP-D3(BJ)": 8.09}, {"member": "LaBr3", "ωB97M-V": 9.47, "PBE0-D3(BJ)": 9.31, "r²SCAN-D4": 9.28, "B2GP-PLYP-D3(BJ)": 9.44, "CCSD(T)": 9.55}], "agreement": {"margin": 0.05, "all methods": {"on_each_member's_sign": {"agree": 3, "disagree": 0}, "on_each_pair's_order": {"agree": 3, "disagree": 0}}, "PBE0-D3(BJ) against ωB97M-V": {"on_each_member's_sign": {"agree": 3, "disagree": 0}, "on_each_pair's_order": {"agree": 3, "disagree": 0}, "mean_difference": -0.203, "mean_absolute_difference_as_percent_of_the_mean_size": 2.4, "mean_absolute_difference_in_changes_between_members_as_percent_of_their_mean_size": 6.0}, "r²SCAN-D4 against ωB97M-V": {"on_each_member's_sign": {"agree": 3, "disagree": 0}, "on_each_pair's_order": {"agree": 3, "disagree": 0}, "mean_difference": -0.3, "mean_absolute_difference_as_percent_of_the_mean_size": 3.6, "mean_absolute_difference_in_changes_between_members_as_percent_of_their_mean_size": 11.6}, "B2GP-PLYP-D3(BJ) against ωB97M-V": {"on_each_member's_sign": {"agree": 3, "disagree": 0}, "on_each_pair's_order": {"agree": 3, "disagree": 0}, "mean_difference": -0.0333, "mean_absolute_difference_as_percent_of_the_mean_size": 0.5, "mean_absolute_difference_in_changes_between_members_as_percent_of_their_mean_size": 4.5}}}, {"quantity": "the adiabatic electron affinity, in eV", "methods_and_checks": ["Single points in PySCF, in a triple-zeta basis with diffuse functions (quadruple zeta for CCSD(T)), on ωB97X-D3(BJ) structures, with a shared spin–orbit shift and, unless the value is vertical, zero-point energy. A member may never have been made. Each ion has the lowest form that any start reached. Other isomers weren't searched for, and may lie lower. The check that follows covers only the members that are marked as within it. On 36 measured adiabatic electron affinities of transition metals' compounds (mostly oxides and carbonyls, with only two halides), ωB97M-V is off by a mean of 0.20 eV (9.8%), which passes the limit of 12% that was set beforehand, as do its trends."], "members": [{"member": "LaCp3", "ωB97M-V": 0.37, "PBE0-D3(BJ)": 0.49, "r²SCAN-D4": 0.62, "B2GP-PLYP-D3(BJ)": 0.49}, {"member": "LaCp2Br", "ωB97M-V": 0.62, "PBE0-D3(BJ)": 0.74, "r²SCAN-D4": 0.83, "B2GP-PLYP-D3(BJ)": 0.72}, {"member": "LaBr3", "ωB97M-V": 1.57, "PBE0-D3(BJ)": 1.65, "r²SCAN-D4": 1.7, "B2GP-PLYP-D3(BJ)": 1.65, "CCSD(T)": 1.71}], "agreement": {"margin": 0.05, "all methods": {"on_each_member's_sign": {"agree": 3, "disagree": 0}, "on_each_pair's_order": {"agree": 3, "disagree": 0}}, "PBE0-D3(BJ) against ωB97M-V": {"on_each_member's_sign": {"agree": 3, "disagree": 0}, "on_each_pair's_order": {"agree": 3, "disagree": 0}, "mean_difference": 0.107, "mean_absolute_difference_as_percent_of_the_mean_size": 12.5, "mean_absolute_difference_in_changes_between_members_as_percent_of_their_mean_size": 3.3}, "r²SCAN-D4 against ωB97M-V": {"on_each_member's_sign": {"agree": 3, "disagree": 0}, "on_each_pair's_order": {"agree": 3, "disagree": 0}, "mean_difference": 0.197, "mean_absolute_difference_as_percent_of_the_mean_size": 23.0, "mean_absolute_difference_in_changes_between_members_as_percent_of_their_mean_size": 10.0}, "B2GP-PLYP-D3(BJ) against ωB97M-V": {"on_each_member's_sign": {"agree": 3, "disagree": 0}, "on_each_pair's_order": {"agree": 3, "disagree": 0}, "mean_difference": 0.1, "mean_absolute_difference_as_percent_of_the_mean_size": 11.7, "mean_absolute_difference_in_changes_between_members_as_percent_of_their_mean_size": 3.3}}}, {"quantity": "the peak of the total cross section for ionisation by electrons, in Å²", "methods_and_checks": ["The binary-encounter-Bethe (BEB) model, on PySCF's Hartree–Fock orbitals with its threshold moved to DFT's ionisation energy, or on G₀W₀'s levels from ωB97X-D3(BJ). Both have core potentials beyond Ne. On 1 measured peak cross section of a transition metal's compound, BEB on Hartree–Fock's levels is off by 0.30 Å² (2.0%), but that is too few to judge."], "members": [{"member": "LaCp3", "BEB on Hartree–Fock's levels": 37.7, "BEB on G₀W₀'s levels": 43.1}, {"member": "LaCp2Br", "BEB on Hartree–Fock's levels": 30.2, "BEB on G₀W₀'s levels": 34.3}, {"member": "LaBr3", "BEB on Hartree–Fock's levels": 17.2, "BEB on G₀W₀'s levels": 18.7}], "agreement": {"BEB on G₀W₀'s levels against BEB on Hartree–Fock's levels": {"on_each_member's_sign": {"agree": 3, "disagree": 0}, "on_each_pair's_order": {"agree": 3, "disagree": 0}, "mean_difference": 3.67, "mean_absolute_difference_as_percent_of_the_mean_size": 12.9, "mean_absolute_difference_in_changes_between_members_as_percent_of_their_mean_size": 19.0}}}, {"quantity": "the mean static electronic polarisability, in Å³", "methods_and_checks": ["ωB97M-V without its VV10 term, in PySCF, with all electrons in x2c-TZVPPall and diffuse functions. The polarisability is the electronic part alone, from the dipole in small static fields. The check that follows covers only the members that are marked as within it. On 16 measured polarisabilities (of hydrides, halides, three metallocenes and OsO4), ωB97M-V is off by a mean of 0.31 Å³ (3.6%), which passes the limit of 6% that was set beforehand, as do its trends."], "members": [{"member": "LaCp3", "ωB97M-V": 29.3}, {"member": "LaCp2Br", "ωB97M-V": 25.2}, {"member": "LaBr3", "ωB97M-V": 16.7}]}]}